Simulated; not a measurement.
{"formula": "Ti2ON", "space_group": "P4/mmm", "property": "electron–phonon coupling and superconductivity", "method": {"name": "An attempt at harmonic phonons and their coupling to the electrons by linear response in r²SCAN, without spin–orbit coupling", "program": "dft", "known_error": "In our tests, several metals that have been made had an imaginary phonon in PBEsol, and of the 48 that didn't, three had one in r²SCAN."}, "notes": ["The run wasn't on the structure given, but on the one to which it relaxes again in r²SCAN without moments."], "caution": "The crystal's structure or ground state is in some doubt; see the notes after the results.", "values": {"electron_phonon_coupling_lambda": null, "superconducting_temperature_K": null}, "structure": {"cell": {"a": 3, "c": 4.247}, "sites": [["Ti", "1a", 0, 0, 0], ["Ti", "1d", 0.5, 0.5, 0.5], ["O", "1b", 0, 0, 0.5], ["N", "1c", 0.5, 0.5, 0]], "relaxed_in": "r²SCAN", "starting_structure": "an ordered model of a disordered alloy, made by putting other elements into a structure from the Materials Project or the Crystallography Open Database and relaxing it with the learned potential PET-OMat"}, "ground_state": {"method": "r²SCAN", "program": "dft", "energy_above_hull_meV_per_atom": 130, "magnetic_order": "antiferromagnetic", "kind_of_order_is_decided_in_this_method": false}, "notes_on_the_results": {"notes": ["No value is given. The ground state has moments, which a run in PBEsol didn't keep, and this calculation is of the crystal without them.", "In r²SCAN it has an imaginary harmonic phonon, of 7.4i meV at q = (0.5, 0.25, 0.25) in the reciprocal axes of the cell that is given. The crystal may distort, or be held by its atoms' own motion, or the functional may be wrong. In that phonon, Ti has 66% of the atoms' mean square displacement and O 32%. That displacement is 100% in the plane of a and b. Of the mean square motion between Ti and its nearest neighbours (O and N), 10% is along the bonds and the rest across them. The run stops at the first phonon past about 2.5i meV, so any that it hadn't reached may be more strongly imaginary.", "The remaining notes are on the crystal's structure and ground state.", "The magnetic order is undecided, since the lowest states are too close to rank with confidence. Only some starts reach its moments, and DFT often gives such a metal moments that the real one lacks, so this one's may not be real."]}, "run_times": {"this_property": ["r²SCAN single point (4 atoms, 216 k-points): 3 s on 4 vCPUs (AMD EPYC).", "r²SCAN relaxation (4 atoms, 864 k-points, 4 steps): 7 s on 4 vCPUs (AMD EPYC).", "r²SCAN relaxation (4 atoms, 5,324 k-points, 4 steps): 8 s on 16 vCPUs (AMD EPYC).", "r²SCAN DFPT electron–phonon coupling with its ground state, Boltzmann resistivity and Eliashberg equations, stopped early after an imaginary phonon (4 atoms, 864 k-points, 32-point q-mesh): 15 min on 16 vCPUs (AMD EPYC).", "Together these used 3.9 vCPU-hours."]}}